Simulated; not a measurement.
{"title": "First ligand exchange, on hydroxylated α-Al₂O₃(0001), with 5.1 terminal OH and 5.1 bridging OH per nm²: AlCl₃ monomer binds at O–H and loses Cl as HCl", "sort": "first ligand exchange", "process": "Steps of this sort occur in a precursor's half-cycle of atomic layer deposition. These molecules and this surface are one of many combinations that were calculated for comparison, and need not be a working process.", "equation": "O–H* + AlCl₃ → O–AlCl₂* + HCl", "notation": "A star marks what is bound to the surface. AlCl₃ arrives as a monomer. Such compounds can form dimers or chains, and the energies leave out what it takes to part those.", "surface": "hydroxylated α-Al₂O₃(0001), with 5.1 terminal OH and 5.1 bridging OH per nm²", "molecules": ["AlCl₃, aluminium trichloride", "HCl, hydrogen chloride"], "series": [{"series": "on several surfaces: AlCl₃ monomer binds at X–H and loses Cl as HCl", "what_changes": "the surface", "here": "hydroxylated α-Al₂O₃(0001), with 5.1 terminal OH and 5.1 bridging OH per nm²"}, {"series": "on hydroxylated α-Al₂O₃(0001), with 5.1 terminal OH and 5.1 bridging OH per nm²: MCl₃ binds at O–H and loses Cl as HCl", "what_changes": "the central atom M", "here": "Al (monomer)"}, {"series": "on hydroxylated α-Al₂O₃(0001), with 5.1 terminal OH and 5.1 bridging OH per nm²: AlL₃ binds at O–H and loses L as HL", "what_changes": "the ligand L", "here": "Cl (monomer)"}], "method": {"slab": "The slab was cut from the bulk crystal, with 4 Al–O₃–Al layers, of which the lowest is held. Water was split on it, at places that were sought with the learned potential PET-MAD and ranked in r²SCAN+rVV10. Its back has the same ending, which is held too. The cell has r²SCAN+rVV10's own lattice constants. For this record DFT relaxed all but the 56 held atoms of the slab's 182 (Al₅₆H₂₈O₉₈), in a periodic cell of 12.58 by 12.58 Å at 120° (1.37 nm²) that is 27.5 Å high. Any DFT that went into making the slab beforehand, as for its lattice constants, was done in our DFT code, another plane-wave PAW code.", "dft": "Plane-wave PAW DFT in VASP 6.6.1, with a cutoff of 500 eV, the Γ point alone, Gaussian smearing of 0.01 eV and a dipole correction. Each gas is one molecule in a box, at the same cutoff. The PAW datasets are VASP's Al, Cl_h, H_GW and O_GW_new, whose projectors are applied in real space on slabs. Structures were converged on r²SCAN+rVV10's own forces, to 0.03 eV/Å unless a doubt says otherwise, by our optimiser, in which a learned potential only chooses the next point. Each energy is then a single point from a fresh start, with its total moment held at a whole number. Where a closed shell on a slab had orbitals that polarise easily, or a narrow gap, a start with opposed moments was tried too, and a triplet if that won, if the gap was narrow or, in r²SCAN+rVV10, if one atom had filled and empty levels close together. A molecule with a small gap was tried at other total moments. Other methods began from r²SCAN+rVV10's moments, and on a slab kept an open shell's total. The lowest state is given, and that search can miss a lower one. The values in HSE06-D3(BJ), rev-vdW-DF2 and RPBE are such single points on r²SCAN+rVV10's structures, and not those methods' own minima or saddles. RPBE has no dispersion term, so can put a state that dispersion binds, as it does a large adsorbed molecule, far too high. Short launches in RPBE start each run, seed its spins, and print the charges of r²SCAN+rVV10's orbitals, which they then hold still. Their energies and forces, of which VASP can warn, aren't used.", "search": "Paths were searched with the potential PET-MAD (PET-MAD-S 1.6, learned from r²SCAN without spin), with D3(BJ) added. From 26 choices of reacting atoms it relaxed 266 poses with the bonds half made, tried to climb from 40 of them to saddles, and drove the bonds from 20 other starts, and found 12 paths, repeats included. The choices were of these sorts: at an OH bonded to one Al, with that group's own hydrogen; at an OH bonded to three Al, with that group's own hydrogen; at an OH bonded to three Al, with the proton of a neighbour, an OH bonded to one Al; at an OH bonded to one Al, with the proton of a neighbour, an OH bonded to three Al; at an O atom bonded to three Al, with the proton of a neighbour, an OH bonded to three Al; at an OH bonded to three Al, with that group's own hydrogen, from a start that also touches an O atom bonded to three Al; at an OH bonded to one Al, with that group's own hydrogen, from a start that also touches an O atom bonded to three Al; at an OH bonded to three Al, with that group's own hydrogen, from a start that also touches an OH bonded to one Al. A second learned potential made 158 further searches for saddles and relaxed 200 poses of the adsorbed gas. 5 of the lowest paths were then tried in DFT. The record gives one that runs downhill from the gas if there is one, and otherwise the lowest, preferring those without side reactions. A lower path, or another reaction altogether, may exist. Any barrier between the gas and the path's start wasn't searched for in DFT.", "zero_point_terms": "They are harmonic, from the vibrations of 11 atoms at and around the reacting bonds, with all the others held. Each is for r²SCAN+rVV10's own states, and needn't suit a method whose value is between others. DFT's are from central differences of 0.03 Å, which soften the turning of an X–H, so that a free H₂'s or HF's reads up to about 200i cm⁻¹. "}, "known_errors": ["This sort of step missed our check against measurements. Against 4 measured apparent activation energies, of silanes with silica's OH and of water with Al–CH₃, with zero-point terms added, r²SCAN+rVV10 was off by 0.27 eV on average (31% of their mean size), and too low in 2. On the same structures the error was 0.26 eV (30%) in HSE06-D3(BJ), 0.28 eV (33%) in rev-vdW-DF2, 0.48 eV (56%) in RPBE. Of 5 differences over 0.3 eV between those cases, r²SCAN+rVV10 had the right sign in 3, and was off by 0.45 eV (55%) on average. One reference was measured in supercritical CO₂, and one is our slope through two measured rates. No barrier of a metal precursor, or on a nitride, was checked. As a rough test of energies, one molecule's ligand exchanges in r²SCAN+rVV10 released this share of a whole cycle's measured heat, which includes the film's condensation: 72% for Al₂O₃. These checks, and any counts of repeated searches, are from calculations in our DFT code, another code. On our DFT code's structures for 81 cases, VASP's barriers and energies differed from that code's by a mean 0.016 eV in r²SCAN+rVV10 (1.4% of their mean size), by 0.009 eV or less in HSE06-D3(BJ) and RPBE (under 1%), and by 0.031 eV in rev-vdW-DF2 (3%). In the 38 quickest of 64 cases that were repeated whole, r²SCAN+rVV10's values differed by a median 0.013 eV (1%). But three of those searches ended with another path or site, and had values up to fourfold, or 1.5 eV, apart.", "In 97 random steps of this kind, searched with one potential, a second search with twice the tries found a path more than 0.1 eV lower, or one with no barrier, in 16, where barriers averaged 0.9 eV. Three slower ones hadn't ended, and neither search can find a mechanism that wasn't among its routes.", "In our DFT code, a finer k-mesh moved barriers and reaction energies by under 0.01 eV on average (under 1%), and by 0.17 eV at most.", "Energies are electronic ones, extrapolated to no smearing, with no zero-point, thermal or entropy terms and no spin–orbit coupling. They hold for this slab and coverage, and the slab's size wasn't varied for this case."], "doubts": ["Some of these results are doubtful; see the notes after them."], "reacting_bonds": {"site_and_mechanism": "at an OH bonded to one Al, with the proton of a neighbour, an OH bonded to three Al", "bonds_to_form": ["H163–Cl185", "Al183–O170"], "bonds_to_break": ["O151–H163"], "bonds_free_to_break_or_stay": ["Al183–Cl185"]}, "outcome": "No saddle was found, and the barrier is unknown. The atoms were dragged into the product's bonding, and fell out of it when they were let go. The path ends -0.04 eV from the products apart, with a force of 2.1 eV/Å, so it may rise well above them.", "values": [{"quantity": "barrier", "definition": "No saddle was found, in r²SCAN+rVV10. The other methods didn't test that.", "eV": null}, {"quantity": "adsorption energy", "definition": "The energy of the adsorbed complex less that of the reactants apart. It's negative where the gas binds. The value includes a change of the surface's own, in which O148–Al159, O152–H162 and O154–H168 parted. Places near the reacting sites were searched, and DFT also began from the lowest pose of a separate search over the whole face.", "eV": {"r²SCAN+rVV10": -2.71, "HSE06-D3(BJ)": -2.74, "rev-vdW-DF2": -2.55, "RPBE": -0.43}}, {"quantity": "reaction energy", "definition": "The energy of the products apart less that of the reactants apart. It's negative where the step releases energy. The surface after was relaxed from this path's end, and may not be in its lowest form.", "eV": {"r²SCAN+rVV10": -1.49, "HSE06-D3(BJ)": -1.5, "rev-vdW-DF2": -1.35, "RPBE": -0.68}}, {"quantity": "reaction energy to the lowest product found", "definition": "The same equation's energy, to the lowest product found, which DFT relaxed from a like state that this or another case had reached on the same face. This case's series take this value. Its route or site, before it relaxed: with a proton also moved between the face's own O atoms, which the equation doesn't show. In it O151 is bonded to Al155, Al130 and Al124; O170 is bonded to H177 and Al155; Al183 is bonded to O150, O135, O145, O173, Cl184 and Cl186. It's the lower of the two in r²SCAN+rVV10, but in RPBE the product of the plain reaction energy lies lower.", "eV": {"r²SCAN+rVV10": -2.12, "HSE06-D3(BJ)": -2.15, "rev-vdW-DF2": -1.99, "RPBE": -0.44}, "agreement": "The slab's 3 methods with dispersion agree on the sign, and span 0.16 eV, or 8% of r²SCAN+rVV10's value. RPBE, without dispersion, has the same sign as r²SCAN+rVV10."}], "notes": ["HSE06-D3(BJ)'s exact exchange is on VASP's coarser grid (PRECFOCK = Fast). "], "states": {"about": "All of these are r²SCAN+rVV10's, unless a key names another method. An atom's number is its place in the cell, and a bonded neighbour is any atom within about 1.3 times the sum of the covalent radii, which at a saddle can be a mere contact. Energies count from the surface before the step, with any arriving gas far away. Stiff vibrations are the harmonic ones above 1300 cm⁻¹, of the atoms around the reacting bonds alone. A slab's gap and edges are those of the whole thin slab at its k-points, surface states and underside included, so they aren't the material's own. Where a molecule has no bound empty level, its LUMO is a state of its box. The dipole is the whole cell's, and is positive where its positive end is on top. Bader's charges are from VASP's smooth valence density, in basins that critic2 found, and in tests lay up to 0.23 e from those of our DFT code (about 6% of Si's, and 10% of H's). ", "in_order": [{"state": "the surface before the step", "is": "a minimum", "lengths_Å": {"O151–H163": 0.97}, "stiff_vibrations_per_cm": [3627, 3880], "bonded_neighbours_Å": {"O151": "H163 0.97, Al155 1.85, Al130 1.92, Al124 2.10", "H163": "O151 0.97", "O170": "H177 0.96, Al155 1.70"}, "bader_charges_e": {"O151": -1.53, "H163": 0.67, "O170": -1.45}, "gap_eV": {"r²SCAN+rVV10": 5.72, "HSE06-D3(BJ)": 6.73}, "band_edges_from_the_vacuum_eV": {"r²SCAN+rVV10": {"highest_filled": -7.48, "lowest_empty": -1.76}, "HSE06-D3(BJ)": {"highest_filled": -8.36, "lowest_empty": -1.63}}, "dipole_e_Å": -0.02}, {"state": "the arriving gas", "is": "a molecule of AlCl₃", "lengths_Å": {"Al183–Cl185": 2.06}, "bonded_neighbours_Å": {"Al183": "Cl186 2.06, Cl185 2.06, Cl184 2.06", "Cl185": "Al183 2.06"}, "bader_charges_e": {"Al183": 2.36, "Cl185": -0.79}, "homo_lumo_gap_eV": {"r²SCAN+rVV10": 6.52, "HSE06-D3(BJ)": 7.16}}, {"state": "the adsorbed complex", "is": "a minimum off the path, the lowest that was found with the gas whole, which may lie at another site", "energy_eV": -2.71, "lengths_Å": {"Al183–Cl185": 2.36, "Al183–O141": 1.87, "Al183–O148": 1.88}, "stiff_vibrations_per_cm": [3679, 3741], "bonded_neighbours_Å": {"O141": "Al155 1.79, Al183 1.87, Al131 1.90, Al121 2.11", "O148": "H164 0.98, Al183 1.88, Al127 1.90, Al121 1.97", "Al183": "O141 1.87, O148 1.88, O137 1.96, Cl186 2.23, Cl185 2.36, Cl184 2.37", "Cl185": "Al183 2.36, Al155 2.42"}, "bader_charges_e": {"O141": -1.68, "O148": -1.55, "Al183": 2.47, "Cl185": -0.82, "sum over the atoms from the gas": 0.01}, "gap_eV": {"r²SCAN+rVV10": 5.27, "HSE06-D3(BJ)": 6.16}, "dipole_e_Å": 0.56, "other_bonds_since_the_reactants": "O137–Al183, O141–Al183, O148–Al183, O152–Al159, Al155–Cl185, Al156–Cl186, Al159–Cl184, H162–O175 and 1 more formed, and O148–Al159, O152–H162 and O154–H168 parted"}, {"state": "the path's start", "is": "a minimum", "energy_eV": -2.19, "lengths_Å": {"H163–Cl185": 2.25, "Al183–O170": 1.83, "O151–H163": 0.99, "Al183–Cl185": 2.16}}, {"state": "the path's end", "is": "no minimum, but the point to which the atoms were dragged", "energy_eV": -1.52, "lengths_Å": {"H163–Cl185": 1.56, "Al183–O170": 1.8, "O151–H163": 1.29, "Al183–Cl185": 2.24}}, {"state": "the surface after the step", "is": "a minimum", "lengths_Å": {"Al183–O170": 1.81}, "stiff_vibrations_per_cm": [3668], "bonded_neighbours_Å": {"O151": "Al155 1.73, Al130 1.80, Al124 1.85", "O170": "H177 0.97, Al183 1.81, Al155 1.86", "Al183": "O170 1.81, O174 1.86, Cl186 2.10, Cl184 2.11"}, "bader_charges_e": {"O151": -1.65, "O170": -1.51, "Al183": 2.44}, "gap_eV": {"r²SCAN+rVV10": 5.37, "HSE06-D3(BJ)": 6.38}, "band_edges_from_the_vacuum_eV": {"r²SCAN+rVV10": {"highest_filled": -7.49, "lowest_empty": -2.12}, "HSE06-D3(BJ)": {"highest_filled": -8.35, "lowest_empty": -1.96}}, "dipole_e_Å": -0.04, "other_bonds_since_the_reactants": "O174–Al183 formed"}, {"state": "the leaving gas", "is": "a molecule of HCl", "lengths_Å": {"H163–Cl185": 1.28}, "stiff_vibrations_per_cm": [2975], "bonded_neighbours_Å": {"H163": "Cl185 1.28", "Cl185": "H163 1.28"}, "bader_charges_e": {"H163": 0.3, "Cl185": -0.3}, "homo_lumo_gap_eV": {"r²SCAN+rVV10": 7.79, "HSE06-D3(BJ)": 8.31}}]}, "structures": {"about": "Positions in Å of the reacting groups and the atoms that hold them, with the vacuum along +z. The slab is periodic in its plane, so two bonded atoms may be printed a cell apart. The minima and saddles are r²SCAN+rVV10's.", "the path's start": "Al124 6.24 3.63 14.23; Al130 8.13 1.46 14.55; O151 7.78 3.06 15.59; Al155 9.15 4.16 16.01; H163 7.21 2.99 16.39; O170 9.43 4.16 17.78; O174 5.04 0.69 17.72; H177 10.23 3.67 18.04; Al183 8.28 4.43 19.18; Cl184 9.30 3.78 20.88; Cl185 6.61 3.23 18.55; Cl186 7.66 6.44 19.08", "the surface after the step": "Al124 6.29 3.61 14.30; Al130 8.12 1.51 14.51; O151 7.67 3.02 15.38; Al155 8.98 3.98 15.97; O170 8.94 3.24 17.67; O174 6.27 1.49 17.79; H177 9.70 2.64 17.78; Al183 7.49 2.65 18.57; Cl184 8.13 1.42 20.16; Cl186 6.56 4.45 19.12"}, "notes_on_the_results": {"doubts": ["By the adsorbed complex, O152–H162 and O154–H168 parted too. The equation doesn't show that, and the energies include it."]}, "run_times": ["search for the step's paths with the learned potential PET-MAD and D3(BJ) (186 atoms): 7,536 s on 16 vCPUs (Intel Xeon).", "first guesses at the step's saddles with the learned potential PET-MAD and D3(BJ) (186 atoms): 507 s on 16 vCPUs (Intel Xeon).", "searches for saddles and their ends with a learned potential, and not DFT, 3 runs (186 atoms): 38 to 544 s each on one shared H100.", "turning groups about their bonds, with no energies: 4 s on 4 vCPUs (AMD EPYC).", "relaxations with a learned potential, and not DFT, 2 runs (184 to 186 atoms): 28 to 44 s each on one shared H100.", "checks of the proposed structures with the learned potential PET-MAD and D3(BJ), 2 runs (186 atoms): 67 to 3,427 s each on 8 vCPUs (Intel Xeon).", "r²SCAN+rVV10 relaxation in VASP, with the learned potential PET-MAD choosing the steps, 12 runs (182 to 186 atoms): 249 to 1,972 s each on 32 vCPUs (AMD EPYC).", "r²SCAN+rVV10 single point in VASP, after a rough start in RPBE, 14 runs (182 to 186 atoms): 334 to 563 s each on 32 vCPUs (AMD EPYC, Intel Xeon).", "r²SCAN+rVV10 relaxation of a molecule in VASP, with the learned potential PET-MAD choosing the steps, 2 runs (2 to 4 atoms): 66 to 78 s each on 8 vCPUs (AMD EPYC).", "r²SCAN+rVV10 single point of a molecule in VASP, after a rough start in RPBE, 2 runs (2 to 4 atoms): 73 to 102 s each on 8 vCPUs (AMD EPYC, Intel Xeon).", "r²SCAN+rVV10 search for saddles and their ends in VASP, with the learned potential PET-MAD choosing the steps (186 atoms): 12,284 s on 32 vCPUs (AMD EPYC).", "search for the lowest product with the learned potential PET-MAD and D3(BJ) (186 atoms): 576 s on 16 vCPUs (Intel Xeon).", "relaxations with the learned potential PET-MAD and D3(BJ) (184 atoms): 289 s on 16 vCPUs (AMD EPYC).", "rev-vdW-DF2 single point in VASP, after a rough start in RPBE, 4 runs (182 to 186 atoms): 296 to 994 s each on 16 vCPUs (AMD EPYC).", "RPBE single point in VASP, after a rough start in RPBE, 4 runs (182 to 186 atoms): 264 to 971 s each on 16 vCPUs (AMD EPYC).", "HSE06-D3(BJ) single point in VASP, after a rough start in RPBE, 4 runs (182 to 186 atoms): 678 to 1,089 s each on 32 vCPUs (AMD EPYC, Intel Xeon).", "rev-vdW-DF2 single point of a molecule in VASP, after a rough start in RPBE, 2 runs (2 to 4 atoms): 24 to 28 s each on 8 vCPUs (AMD EPYC, Intel Xeon).", "RPBE single point of a molecule in VASP, after a rough start in RPBE, 2 runs (2 to 4 atoms): 15 to 21 s each on 8 vCPUs (AMD EPYC).", "HSE06-D3(BJ) single point of a molecule in VASP, after a rough start in RPBE, 2 runs (2 to 4 atoms): 17 to 35 s each on 8 vCPUs (AMD EPYC, Intel Xeon).", "r²SCAN+rVV10 force constants by finite differences in VASP, 3 runs (182 to 186 atoms): 5,988 to 7,171 s each on 32 vCPUs (AMD EPYC).", "r²SCAN+rVV10 force constants by finite differences in VASP, 2 runs (2 to 4 atoms): 190 to 658 s each on 8 vCPUs (AMD EPYC, Intel Xeon)."]}